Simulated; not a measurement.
{"subject": "3C-SiC with Ge on 3.12% of the Si sites (1.5×10²¹ cm⁻³)", "series": ["Dopants on 3.12% of the Si sites of 3C-SiC (1.5×10²¹ cm⁻³)", "Ge on Si in 3C-SiC"], "host": {"name": "3C-SiC", "space_group": "F-43m", "conventional_vectors_ang": {"a": [4.357, 0.0, 0.0], "b": [0.0, 0.0, 4.357], "c": [0.0, -4.357, 0.0]}, "about": "Its lattice was relaxed beforehand in our DFT code, with r²SCAN.", "conduction_edge_at": "X", "valence_edge_at": "Γ"}, "cell": {"about": "One neutral dopant in a periodic cell with the undoped lattice, so the dopants form an ordered array, all of them substitutional, with no pairs, clusters or compensating defects. It doesn't show whether so much can be dissolved, or how much of it would be active in a real sample. In particular, one neutral dopant can't form a negative DX centre by taking another's electron.", "formula": "Si31C32Ge", "nearest_dopants_apart_ang": 8.7, "vectors_ang": [[8.713, 0.0, 0.0], [0.0, 8.713, 0.0], [0.0, 0.0, 8.713]]}, "structure": {"method": "r²SCAN in VASP 6.6.1 (our patched build), on a k-mesh of 3×3×3, through Γ, with our own optimiser. PBEsol first relaxed 6 starts with no symmetry in a cell of 64 atoms: the dopant on its site, with its neighbours moved out or in, with a bond broken in either of two ways, and shaken. r²SCAN then relaxed the lowest few there, each with the symmetry that it nearly had, and the best once more with no symmetry and a bond stretched. A form with less symmetry is taken only if it's lower by about 0.03 eV. In r²SCAN, a dopant whose valence differs from the replaced atom's began with a moment, and unless one is given lost it, or was lower without it. A hybrid's own relaxation, which wasn't run, might trap a carrier that this leaves free.", "site": "Si site, beside 4 C", "point_group": "-43m", "keeps_the_site's_symmetry": true, "dopant's_move_ang": 0.0, "bonds_ang": ["C 1.957", "C 1.957", "C 1.957", "C 1.957"], "the_replaced_atom's_bonds_ang": ["C 1.887", "C 1.887", "C 1.887", "C 1.887"], "atoms_near_the_dopant_ang": ["Ge 0.000 0.000 0.000", "C 1.130 -1.130 -1.130", "C 1.130 1.130 1.130", "C -1.130 -1.130 1.130", "C -1.130 1.130 -1.130", "Si 0.003 2.189 2.189", "Si -0.003 2.189 -2.189", "Si -0.003 -2.189 2.189", "Si 0.003 -2.189 -2.189", "Si 2.189 0.003 2.189", "Si 2.189 -0.003 -2.189", "Si 2.189 2.189 0.003", "Si 2.189 -2.189 -0.003", "Si -2.189 -0.003 2.189", "Si -2.189 0.003 -2.189", "Si -2.189 2.189 -0.003", "Si -2.189 -2.189 0.003", "C 1.089 -1.089 3.267", "C 1.089 1.089 -3.267", "C 1.089 3.267 -1.089", "C 1.089 -3.267 1.089", "C 3.267 -1.089 1.089", "C 3.267 1.089 -1.089", "C -3.267 -1.089 -1.089", "C -3.267 1.089 1.089", "C -1.089 -1.089 -3.267", "C -1.089 1.089 3.267", "C -1.089 3.267 1.089", "C -1.089 -3.267 -1.089"]}, "lattice_strain": {"method": "r²SCAN in VASP 6.6.1 (our patched build): the doped cell's stress, less the undoped cell's and corrected for the plane waves' cutoff and the forces left on its atoms, over the host's stiffness. This is the strain that would free the cell, to first order, averaged over the dopant's orientations. It includes the free carriers' own effect. The bands below are at the undoped lattice, and the gap's further change is the undoped host's under this strain, in r²SCAN.", "known_error": "Against measured lattices, for 17 dopants in Si, Ge, diamond, GaAs, GaSb and two oxides, the median error in the strain over the dopants' density was 0.25 Å³, or 9%, with every sign right, which passed our check. In those oxides, Nb's in SrTiO₃ was 1% too large, and Sn's in In₂O₃ 37% too small. It has no layered host.", "mean_linear_strain_percent": 0.155, "linear_strain_over_the_dopants'_density_ang3": 1.02, "gap's_further_change_eV": 0.003}, "bands": {"method": "Each method is a self-consistent run in VASP 6.6.1 (our patched build) on the structure above, with a Gaussian smearing of 0.08 eV and no spin–orbit coupling. Our own script unfolds its orbitals by projecting them on the host's Bloch states. A doped cell's band edge is where most of the weight of the host's edge state has gone, so the dopant's own states may lie in the gap beyond it. Where the dopant splits degenerate states, an edge or valley is the mean of those that fold onto one k-point of the cell. Changes are from the same cell with no dopant, and an edge's own shift is against the mean potential at the cores of the host's atoms beyond the dopant's neighbours. A share on an atom is that of the weight within all the atoms' spheres. Carriers count as free where over half of their orbital (or 35%, if that gives a whole number of them) lies on the host's few states nearest the edge, or nearly all on its nearest dozen, and the edge itself holds some. Two filled orbitals that share one such state evenly count as one. The plane waves reach 430 eV, with the PAW files C_GW, Ge_d_GW and Si_GW.", "known_error": "For 11 isovalent dopants in tetrahedral hosts and In₂O₃, HSE06's change of gap, with the lattice free, always had the measured sign, and a median error of 0.02 eV, or 18% (15 to 34% in the meta-GGAs). It missed our check on the differences between one host's dopants. In our tests on F in ZnO and Al in Si, a cutoff of 620 eV with finer grids moved the meta-GGAs' change of gap, Fermi level and mass by at most 1%. For Al in 54 atoms of Si, a finer k-mesh moved HSE06's by 3%, 1% and under 1%. The array's shape matters. For 147 dopants in two shapes of cell, scaled to one concentration, r²SCAN's change of gap differed by a median of 0.012 eV (28% of it), and for one in ten by over 0.04 eV, or more than its own size.", "HSE06, a screened hybrid": {"k_mesh": "2×2×2, shifted off Γ", "spin": "It was run without spin.", "outcome": "It gives no free carriers.", "undoped_gap_eV": 2.223, "gap_change_eV": 0.01, "conduction_edge": {"shift_eV": 0.019, "weight_kept_percent": 99, "on_the_dopant_percent": 2.4}, "valence_edge": {"shift_eV": 0.009, "weight_kept_percent": 99, "on_the_dopant_percent": 1.3}, "gap_between_the_cell's_filled_and_empty_bands_at_the_k_points_run_eV": 2.233, "conduction_band_at_the_level_that_one_electron_for_each_dopant_would_reach": {"slope_over_the_undoped_band's": 1.0, "at_each_pair_of_k_points": [1.0, 1.0], "with_only_the_seven_nearest_put_down_to_the_array": 1.0, "with_the_array's_own_slowing": 0.99, "weight_kept_percent": 99, "on_the_dopant_percent": 2.3, "mostly_in_its_shell": "p", "on_the_replaced_atom_when_undoped_percent": 2.2}}, "r²SCAN, a meta-GGA": {"k_mesh": "6×6×6, shifted off Γ", "spin": "It was run without spin.", "outcome": "It gives no free carriers.", "undoped_gap_eV": 1.72, "gap_change_eV": 0.011, "conduction_edge": {"shift_eV": 0.021, "weight_kept_percent": 99, "on_the_dopant_percent": 2.4}, "valence_edge": {"shift_eV": 0.01, "weight_kept_percent": 99, "on_the_dopant_percent": 1.3}, "gap_between_the_cell's_filled_and_empty_bands_at_the_k_points_run_eV": 1.731, "conduction_band_at_the_level_that_one_electron_for_each_dopant_would_reach": {"slope_over_the_undoped_band's": 1.0, "at_each_pair_of_k_points": [1.0, 1.0], "with_only_the_seven_nearest_put_down_to_the_array": 1.0, "with_the_array's_own_slowing": 0.99, "weight_kept_percent": 99, "on_the_dopant_percent": 2.3, "mostly_in_its_shell": "p", "on_the_replaced_atom_when_undoped_percent": 2.3}}, "TASK, a meta-GGA made for band gaps": {"k_mesh": "6×6×6, shifted off Γ", "spin": "It was run without spin.", "outcome": "It gives no free carriers.", "undoped_gap_eV": 1.99, "gap_change_eV": 0.012, "conduction_edge": {"shift_eV": 0.024, "weight_kept_percent": 99, "on_the_dopant_percent": 2.5}, "valence_edge": {"shift_eV": 0.012, "weight_kept_percent": 99, "on_the_dopant_percent": 1.3}, "gap_between_the_cell's_filled_and_empty_bands_at_the_k_points_run_eV": 2.002, "conduction_band_at_the_level_that_one_electron_for_each_dopant_would_reach": {"slope_over_the_undoped_band's": 0.99, "at_each_pair_of_k_points": [0.99, 1.0], "with_only_the_seven_nearest_put_down_to_the_array": 0.99, "with_the_array's_own_slowing": 0.99, "weight_kept_percent": 99, "on_the_dopant_percent": 2.4, "mostly_in_its_shell": "p", "on_the_replaced_atom_when_undoped_percent": 2.3}}, "LAK, a meta-GGA made for gaps and bonding": {"k_mesh": "6×6×6, shifted off Γ", "spin": "It was run without spin.", "outcome": "It gives no free carriers.", "undoped_gap_eV": 2.134, "gap_change_eV": 0.008, "conduction_edge": {"shift_eV": 0.02, "weight_kept_percent": 99, "on_the_dopant_percent": 2.5}, "valence_edge": {"shift_eV": 0.012, "weight_kept_percent": 99, "on_the_dopant_percent": 1.4}, "gap_between_the_cell's_filled_and_empty_bands_at_the_k_points_run_eV": 2.142, "conduction_band_at_the_level_that_one_electron_for_each_dopant_would_reach": {"slope_over_the_undoped_band's": 1.0, "at_each_pair_of_k_points": [1.0, 1.0], "with_only_the_seven_nearest_put_down_to_the_array": 1.0, "with_the_array's_own_slowing": 0.99, "weight_kept_percent": 99, "on_the_dopant_percent": 2.3, "mostly_in_its_shell": "p", "on_the_replaced_atom_when_undoped_percent": 2.3}}, "agreement": "The methods agree on the number of free carriers. At the undoped lattice the gap changes by no more than 0.01 eV in HSE06 and LAK, and widens in r²SCAN and TASK."}, "run_times": ["PBEsol relaxation of a doped cell in VASP, 6 runs (64 atoms): 100 to 294 s each on 8 vCPUs (AMD EPYC).", "r²SCAN relaxation of a doped cell in VASP (64 atoms): 555 s on 8 vCPUs (AMD EPYC).", "r²SCAN relaxation of a doped cell in VASP (64 atoms): 1,906 s on 16 vCPUs (AMD EPYC).", "r²SCAN stress of the doped cell in VASP (64 atoms): 689 s on 8 vCPUs (AMD EPYC).", "r²SCAN stress of the undoped cell in VASP (64 atoms): 583 s on 8 vCPUs (AMD EPYC).", "r²SCAN bands of the doped cell in VASP (64 atoms): 418 s on 16 vCPUs (AMD EPYC).", "r²SCAN bands of the undoped cell in VASP (64 atoms): 309 s on 32 vCPUs (AMD EPYC).", "TASK bands of the doped cell in VASP (64 atoms): 425 s on 16 vCPUs (AMD EPYC).", "TASK bands of the undoped cell in VASP (64 atoms): 179 s on 32 vCPUs (AMD EPYC).", "LAK bands of the doped cell in VASP (64 atoms): 495 s on 16 vCPUs (AMD EPYC).", "LAK bands of the undoped cell in VASP (64 atoms): 204 s on 32 vCPUs (AMD EPYC).", "HSE06 bands of the doped cell in VASP (64 atoms): 673 s on 32 vCPUs (AMD EPYC).", "HSE06 bands of the undoped cell in VASP (64 atoms): 603 s on 32 vCPUs (AMD EPYC)."]}